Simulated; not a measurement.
{"formula": "AcSeCl", "space_group": "Pnma", "property": "refractive index and optical absorption", "method": {"name": "r²SCAN+rVV10 by independent particles, moved to HSE06's gap, without excitons, local fields, phonons or spin–orbit coupling", "program": "dft", "known_error": "In our tests on 54 crystals with direct gaps over 1.2 eV, it missed the refractive index measured below the gap by 3% on average, while Abbe numbers were about a quarter too high, and absorption near the edge was often only half the measured."}, "notes": ["The onsets share the error of HSE06's gap. In our tests on 150 semiconductors to which it gave 1 to 4 eV, HSE06 missed the measured gap by 0.3 eV on average, and was up to about 1 eV too narrow in ionic ones.", "The remaining notes are on the crystal's structure and ground state.", "The gap in r²SCAN+rVV10 is typically 20 to 30% too narrow, by our tests.", "With spin–orbit coupling a gap in r²SCAN+rVV10 is usually too narrow, so it needn't be nearer the real one than the gap without."], "caution": "Some of these results are doubtful; see the notes after them.", "values": {"refractive_index_at_long_wavelengths": 2.34, "electronic_permittivity": 5.45, "refractive_index_at_589_nm": 2.44, "refractive_index_at_589_nm_by_polarisation": {"along a": 2.45, "along b": 2.47, "along c": 2.39}, "birefringence_at_long_wavelengths": 0.059, "birefringence_at_589_nm": 0.076, "abbe_number": null, "onset_of_direct_absorption_at_1_per_μm_eV": 3.24, "onset_above_band_gap_eV": 0.73, "onset_of_direct_absorption_at_10_per_μm_eV": 4.47, "direct_absorption_at_589_nm_per_μm": 0, "efficiency_of_an_ideal_solar_cell_0.5_μm_thick_by_direct_absorption_percent": 2.6}, "structure": {"cell": {"a": 7.815, "b": 4.492, "c": 9.34}, "sites": [["Ac", "4c", 0.2402, 0.25, 0.1303], ["Se", "4c", 0.0435, 0.25, 0.8261], ["Cl", "4c", 0.1325, 0.25, 0.4403]], "relaxed_in": "r²SCAN+rVV10", "starting_structure": "a guess, made by putting other elements into another crystal's structure, and relaxing or resizing it with learned potentials"}, "ground_state": {"method": "r²SCAN+rVV10", "program": "dft", "energy_above_hull_meV_per_atom": 0, "magnetic_order": "none"}, "notes_on_the_results": {"notes": ["Every transition is moved up by 0.44 eV, which makes the least direct gap 2.50 eV, as in HSE06. That is also its band gap.", "The transition across r²SCAN+rVV10's least direct gap, at Γ, is forbidden or nearly so: its Kane energy 2|p|²/m is under 0.01 eV. The first transition at that point whose mean Kane energy is 1 eV or more lies 1.60 eV higher.", "Direct absorption that is under 1 per μm, but can still matter in a thick piece, begins at the least direct gap of 2.50 eV.", "Some polarisation reaches 1 per μm at 3.15 eV, and at 3.78 eV all of them do, a spread of 0.63 eV. By axis, it is first reached at 3.15 eV along a, 3.44 eV along b and 3.78 eV along c.", "Up to 10 eV, the mean ε₂, smoothed by 0.1 eV, has a peak of 11 at 6.2 eV.", "The mean index rises by 0.0837 from 656 to 486 nm, for an Abbe number of 17.2, which doesn't count, since the crystal absorbs at or near those wavelengths.", "Sunlight (AM1.5G) offers 6.2 mA/cm² above the band gap of 2.50 eV, of which a film 500 nm thick on a mirror, with no reflection at its front, absorbs 1.3. With only the radiative loss of a perfect absorber with that gap, a film's efficiency would be 2.6%.", "Spin–orbit coupling, which is left out, narrows the least direct gap by 0.12 eV, and may move the onsets by as much."]}, "run_times": {"this_property": ["HSE06 single point with band energies (12 atoms, 45 k-points, bands at 3 k-points): 37 s on 32 vCPUs (Intel Xeon).", "r²SCAN+rVV10 single point with independent-particle optics, 2 runs (12 atoms, 60 k-points): 68 s (1 k-point for the optics, 71 empty bands) and 14 min (107 empty bands, k·p interpolation between the k-points) on 4 vCPUs (Intel Xeon).", "Together these used 81 vCPU-minutes."]}}